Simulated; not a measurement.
{"formula": "Ba2BiSbO6", "space_group": "Fm-3m", "property": "Bader charges", "method": {"name": "r²SCAN, with Bader's analysis of the density", "program": "our DFT code", "known_error": "In our tests on over 100 crystals, our DFT code's and VASP's mean charges of an element differed by 0.01 e in the median, and by about 0.3 e at most, in perchlorates, where our DFT code's match a calculation with all the electrons."}, "notes": ["A Bader charge is not an oxidation state: in a salt it's usually smaller, and in an alloy it also counts how the atoms share the space.", "Our own script averages the atoms' charges, and gives any maximum of the density on a bond between two like atoms of a non-metal or metalloid to those atoms.", "The values leave out spin–orbit coupling.", "The remaining notes are on the crystal's structure and ground state.", "A measured crystal that otherwise matches it is reported with a distortion to a lower symmetry, which the calculated one lacks.", "A real form can lie above another if it is made at high pressure or temperature. DFT can also misrank two forms, as r²SCAN puts rutile above anatase, and hcp Co above bcc.", "With spin–orbit coupling a gap in r²SCAN is usually too narrow, so it needn't be nearer the real one than the gap without."], "caution": "The crystal's structure or ground state is in some doubt; see the notes after the results.", "values": {"mean_charges_e": {"Ba": 1.6, "Bi": 2.02, "Sb": 3.01, "O": -1.37}, "mean_basin_volumes_Å3": {"Ba": 23.7, "Bi": 15.9, "Sb": 8.9, "O": 14.3}}, "structure": {"cell": {"a": 8.578}, "sites": [["Ba", "8c", 0.25, 0.25, 0.25], ["Bi", "4a", 0, 0, 0], ["Sb", "4b", 0.5, 0.5, 0.5], ["O", "24e", 0.2678, 0, 0]], "relaxed_in": "r²SCAN", "starting_structure": "a calculated one from the Materials Project"}, "ground_state": {"method": "r²SCAN", "program": "our DFT code", "energy_above_hull_meV_per_atom": 7, "magnetic_order": "none"}, "notes_on_the_results": {"notes": ["The remaining notes are on the crystal's structure and ground state.", "The crystal lies 7 meV per atom above another structure of this formula, a measured one (COD 2100574) in space group R-3.", "Without spin–orbit coupling, a wide gap in r²SCAN of an oxide of Bi is typically within about 10% of the measured edge of absorption."]}, "run_times": {"this_property": ["Our DFT code, r²SCAN single point with Bader charges (10 atoms, 6×6×6 k-mesh): 5 s on 4 vCPUs (AMD EPYC)."]}}